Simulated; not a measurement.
{"formula": "La2Hf2O7", "space_group": "Fd-3m", "property": "lattice thermal conductivity", "of": {"temperature_K": 300}, "method": {"name": "the phonons' Boltzmann equation with three-phonon, four-phonon and isotope scattering, and wave-like tunnelling between branches, on forces from r²SCAN", "program": "The DFT code, phono3py 4.13 and FourPhonon 1.3, with our own scripts for the force constants", "known_error": "In our test of r²SCAN near 300 K on 7 crystals with such strongly damped phonons, it was typically a factor of 1.4 from the measured value, and mostly too low."}, "notes": ["The crystal is taken as perfectly ordered, and any mixing of its elements on one kind of site, as in a solid solution, would usually lower the conductivity, and greatly if their masses differ widely.", "The conductivity is a mean over directions, for the perfect lattice as it is at 0 K, whether or not that survives to this temperature.", "The force constants were fitted to the forces in 32 randomly displaced supercells, with Born charges found by perturbation theory with r²SCAN.", "The strongest bonds set the cubic forces' share, which says little of a loosely held atom.", "The carriers' medians are weighted by the heat that each mode carries, and that of the free path needn't be the product of the other two. These medians follow whichever modes still carry the heat, so more scattering can raise them.", "Branches are counted from the lowest at each wavevector.", "The phonons' mesh has 343 wavevectors, and a listed mode's share of the heat is that of all its equivalent wavevectors together. The modes nearest Γ also stand for the longer waves that the mesh misses, so their shares, and those of the lowest frequencies, depend on the mesh. The four-phonon rates are sampled at random, so the lifetime and share of a mode that is scattered mostly that way can be far off.", "Tunnelling between branches is in the conductivity, and is left out of the shares of the heat and of the medians. Tunnelling isn't calculated again for any figure in grains, with one isotope or without four-phonon scattering.", "The grains' walls are taken to scatter every phonon.", "Wavevectors q are in the reciprocal axes of the conventional cell.", "The values leave out spin–orbit coupling.", "The remaining notes are on the crystal's structure and ground state.", "The gap in r²SCAN is typically 20 to 30% too narrow, by our tests."], "caution": "Some of these results are doubtful; see the notes after them.", "values": {"conductivity_W_per_m_K": 2.9, "isotopically_pure_conductivity_W_per_m_K": 2.9, "conductivity_in_100_nm_grains_W_per_m_K": 2.2, "lattice_thermal_diffusivity_mm2_per_s": 1.2, "isochoric_heat_capacity_MJ_per_m3_K": 2.36, "heat_carriers": {"median_free_path_nm": 25, "median_speed_km_per_s": 3.1, "median_lifetime_ps": 6.0, "percent_of_heat_capacity_that_carries_half_the_heat": 0.52}, "frequency_below_which_heat_is_carried_cm-1": {"50%": 53, "90%": 256}, "percent_of_heat_by_frequency_cm-1": {"0 to 50": 49, "50 to 100": 19, "100 to 150": 13, "150 to 200": 5, "200 to 250": 3, "250 to 300": 3, "300 to 350": 4, "over 350": 3}, "percent_of_heat_by_branch": {"1": 22, "2": 24, "3": 11, "4": 0, "5": 1, "6": 8, "7 to 66": 34}, "modes_that_carry_the_most_heat": [{"branch": 2, "at": "q = (1/7, 1/7, 1/7)", "equivalent_wavevectors": 8, "frequency_cm-1": 25, "speed_km_per_s": 3.1, "lifetime_ps": 48, "percent_of_heat": 11.3}, {"branch": 1, "at": "q = (1/7, 1/7, 1/7)", "equivalent_wavevectors": 8, "frequency_cm-1": 25, "speed_km_per_s": 3.1, "lifetime_ps": 48, "percent_of_heat": 11.3}, {"branch": 3, "at": "q = (1/7, 1/7, 1/7)", "equivalent_wavevectors": 8, "frequency_cm-1": 47, "speed_km_per_s": 6.0, "lifetime_ps": 6.2, "percent_of_heat": 5.2}, {"branch": 1, "at": "q = (2/7, 2/7, 0)", "equivalent_wavevectors": 12, "frequency_cm-1": 39, "speed_km_per_s": 2.6, "lifetime_ps": 24, "percent_of_heat": 4.7}, {"branch": 6, "at": "q = (3/7, 1/7, 1/7)", "equivalent_wavevectors": 24, "frequency_cm-1": 85, "speed_km_per_s": 5.0, "lifetime_ps": 3.6, "percent_of_heat": 4.6}, {"branch": 3, "at": "q = (2/7, 0, 0)", "equivalent_wavevectors": 6, "frequency_cm-1": 53, "speed_km_per_s": 5.8, "lifetime_ps": 6.9, "percent_of_heat": 3.9}, {"branch": 2, "at": "q = (3/7, 1/7, 1/7)", "equivalent_wavevectors": 24, "frequency_cm-1": 47, "speed_km_per_s": 2.7, "lifetime_ps": 10, "percent_of_heat": 3.8}, {"branch": 2, "at": "q = (2/7, 2/7, 0)", "equivalent_wavevectors": 12, "frequency_cm-1": 42, "speed_km_per_s": 3.1, "lifetime_ps": 14, "percent_of_heat": 3.6}], "heat_capacity_weighted_anharmonic_linewidth_percent_of_frequency": 4.2, "cubic_forces_at_classical_thermal_displacements_percent_of_harmonic": 14, "four_phonon_percent_of_heat_carrying_phonons_scattering": 15, "tunnelling_percent_of_conductivity": 20}, "structure": {"origin_choice": 2, "cell": {"a": 10.773}, "sites": [["La", "16c", 0, 0, 0], ["Hf", "16d", 0.5, 0.5, 0.5], ["O", "8a", 0.125, 0.125, 0.125], ["O", "48f", 0.42, 0.125, 0.125]], "relaxed_in": "r²SCAN", "starting_structure": "a calculated one from the Materials Project"}, "ground_state": {"method": "r²SCAN", "program": "dft", "energy_above_hull_meV_per_atom": 0, "magnetic_order": "none"}, "notes_on_the_results": {"notes": ["The conductivity would be 22% higher without four-phonon scattering, and unchanged in the relaxation-time approximation.", "Our own correction for the longest sound waves, which phono3py's mesh samples poorly, gives 15% of the conductivity.", "At 300 K its phonons are strongly damped. Heat then also shifts their frequencies, which is left out, and can change the value by a third or more.", "A separate calculation of its harmonic spectrum, by frozen waves, found no imaginary mode at its own wavevectors.", "The remaining notes are on the crystal's structure and ground state.", "Learned potentials relaxed some other structures of this formula and put them higher, and DFT didn't calculate them, so one may still be lower."]}, "run_times": {"this_property": ["Drawing of randomly displaced supercells: 1 s on 4 vCPUs (Intel Xeon).", "r²SCAN single point, 24 runs: from 12 s (110 atoms, 2 k-points) to 37 s (110 atoms, 2×2×2 k-mesh) on 16 vCPUs (AMD EPYC), summing to 7.5 min.", "r²SCAN single point, 12 runs: from 23 s (66 atoms, 4 k-points) to 54 s (88 atoms, 2 k-points) on 4 vCPUs, summing to 7.8 min.", "r²SCAN DFPT permittivity and Born charges with their ground state (22 atoms, 3×3×3 k-mesh, 3×3×3 k-mesh for the density and further k-points of its own for the field's response): 11 s on 16 vCPUs (AMD EPYC).", "phono3py and FourPhonon, phonon Boltzmann transport with three-phonon scattering and randomly sampled four-phonon processes, after a fit of force constants to given forces (22 atoms, 343 three-phonon q-points): 65 s on 16 vCPUs (AMD EPYC).", "Together these used 2.9 vCPU-hours."]}}